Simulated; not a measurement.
{"material": "amorphous Al₂O₃", "defect": "Y in place of Al", "method": "These results are calculated by density functional theory, in the hybrid HSE06 unless a key names another functional. The film is modelled by 6 periodic cells, with no surface, which were chosen from 8 for a low energy and a wide gap. First the learned potential PET-MAD-S 1.6 quenched them from the melt at about 60 K/ps, with springs to keep hot anions from pairing. r²SCAN then aged each by keeping whichever of over 100 local disturbances lowered it, and r²SCAN+rVV10 relaxed it to zero stress. Plain r²SCAN then relaxed its atoms once more. Each site is a random Al atom of a cell. The film only relaxes about the defect, and isn't melted or annealed with it, so an impurity that was there during growth may be bonded otherwise. Our plane-wave PAW DFT code relaxed each charge at fixed volume and spin, first in r²SCAN (500 eV) from distorted starts and from the neighbouring charges' structures, and then in HSE06 (450 eV) from the best of those, at the k-point (¼, ¼, ¼), with Γ too for the band edges. Spin–orbit coupling and zero-point motion are left out. Charged cells have Kumagai and Oba's correction, and vertical levels that of Gake et al., both in our own code, with the film's dielectric constants from perturbation theory in r²SCAN, at Γ in one to three of its cells.", "known_error": "In our tests, mostly on vacancies, H and main-group guests in oxides and nitrides, a site's thermodynamic level in HSE06 moved by 0.05 eV in VASP at the same structures (root mean square), by 0.2 in a cell four times as large, and by 0.2 with 60% more starts, which moved a mean of six sites by 0.1. Most hardly moved, and a few by 1 eV or more. Those starts moved HSE06's vertical levels by 0.4 eV, and formation energies in both HSE06 and r²SCAN by 0.2, apart from two sites in Si₃N₄. Where we compared them, HSE06's gaps of such cells lay from about 1.5 eV under measured ones (SiO₂ and AlN) to about 1 over (Nb₂O₅), so whether a level near an edge is in a real film's gap isn't settled.", "check_against_measurements": "In HSE06, eleven vertical levels in amorphous oxides were 0.9 eV from measured absorption, photoemission and detrapping energies (root mean square), which misses our bar of 0.6, though an absorption also has the attraction that these leave out. The error in a change was 1.2 eV, against 2.1 for predicting none. HSE06's thermodynamic levels in two silicate glasses failed against redox potentials in melts: under 80% of pairs were in order, and changes were worse than predicting none. A melt compensates each charge and these cells don't, and the errors follow the defect's charge, by about 1 eV for each unit.", "definitions": "A level is the Fermi level at which two relaxed charges are equal in energy, whatever barrier lies between them. A vertical level keeps the atoms of its first charge, and has no attraction between electron and hole. Each method's edges are its own highest filled and lowest empty levels of the same cell with nothing added. They can be tail states, and they and the film's own traps can lie on the miscoordinated atoms that a fast quench leaves. U is the level at which a charge gains an electron less that at which it loses one. It is given only at sites where every carrier is on or beside the defect, and the spin on the Y changes in both steps with no bond between anions made or broken, so its mean needn't be the difference of the mean levels. A carrier counts as spread if under about half of it lies in a sphere of 15 atoms' volume. So small a cell can't hold a shallow, hydrogen-like state. A state with no unpaired electron is spin-restricted. Each method has its own state of each charge, which is the lowest that it found, except that one with a spread carrier has to be 0.7 eV lower to count, and one with a carrier trapped elsewhere 0.5 eV. Charges that weren't tried can be lower, as the film itself can trap further carriers. A bond is any contact within 0.45 Å of the covalent radii's sum that no third atom bridges at over 80°. Formation energies have the Fermi level at the method's own valence edge, and exchange atoms with hcp Y and fcc Al. They leave out what the glass itself gained, where undoing the defect shows a gain. If the Y held all the change, its formal valence would be the charge plus 3. An atom's spin or share is that in its Voronoi cell.", "charges_tried": ["+1", "0", "−1"], "site": "4 of 6", "place_angstrom": [5.78, 5.76, 9.36], "bonds_of_the_Al_that_was_there_in_r2scan": "O at 1.77, O at 1.80, O at 1.85, O at 1.87, O at 1.93 Å", "the_host_cells_atoms_by_number_of_bonds_in_r2scan": {"Al": {"4": 21, "5": 19, "6": 4}, "O": {"2": 3, "3": 55, "4": 8}}, "structure_before_relaxing_made_from_the_r2scan_host": {"lattice_angstrom": [[10.424, -0.027, -0.093], [-0.027, 10.313, 0.183], [-0.093, 0.183, 10.787]], "positions_angstrom": {"Al1": [9.85, 7.89, 7.23], "Al2": [8.38, 10.27, 3.46], "Al3": [8.18, 6.14, 5.24], "Al4": [0.93, 5.05, 7.98], "Al5": [5.69, 5.9, 3.45], "Al6": [1.79, 2.8, 6.66], "Al7": [2.08, 7.62, 9.2], "Al8": [0.08, 8.21, 1.06], "Al9": [9.79, 3.28, 1.02], "Al10": [8.71, 2.98, 4.95], "Al11": [10.12, 2.55, 9.22], "Al12": [8.47, 6.77, 2.45], "Al13": [10.08, 0.54, 0.66], "Al14": [3.24, 4.98, 10.33], "Al15": [7.33, 9.26, 1.21], "Al16": [2.07, 2.69, 1.3], "Al17": [3.7, 8.1, 3.71], "Al18": [0.57, 10.31, 8.27], "Al19": [4.55, 8.71, 7.82], "Al20": [1.11, 3.77, 4.0], "Al21": [7.0, 4.53, 1.14], "Al22": [7.27, 2.22, 7.83], "Al23": [0.56, 6.94, 4.16], "Al24": [3.09, 0.66, 7.78], "Al25": [1.94, 8.87, 6.0], "Al26": [5.42, 0.74, 9.89], "Al27": [2.8, 9.81, 0.2], "Al28": [8.32, 0.25, 6.35], "Al29": [4.83, 7.76, 10.85], "Al30": [1.36, 9.85, 2.83], "Al31": [8.49, 5.01, 8.98], "Al32": [4.83, 2.98, 2.82], "Al33": [5.96, 4.3, 5.68], "Al34": [7.58, 2.14, 2.01], "Al35": [8.29, 9.9, 9.42], "Al36": [4.92, 10.07, 2.38], "Al37": [0.58, 5.84, 0.12], "Al38": [6.44, 8.54, 5.09], "Al39": [7.16, 7.53, 7.83], "Al40": [3.32, 6.19, 6.44], "Al41": [2.79, 5.4, 2.52], "Al42": [4.75, 3.17, 8.2], "Al43": [2.83, 1.24, 3.98], "O44": [5.56, 4.17, 3.92], "O45": [1.97, 10.01, 4.57], "O46": [4.52, 1.31, 3.33], "O47": [7.72, 4.46, 5.35], "O48": [6.88, 5.97, 2.14], "O49": [10.33, 3.52, 5.09], "O50": [4.58, 10.24, 8.76], "O51": [5.96, 8.41, 6.79], "O52": [3.22, 9.2, 2.4], "O53": [8.24, 1.85, 3.64], "O54": [3.39, 2.39, 7.51], "O55": [9.81, 0.73, 9.14], "O56": [4.82, 5.53, 5.99], "O57": [9.09, 9.28, 0.43], "O58": [5.7, 8.5, 1.32], "O59": [8.51, 8.28, 8.72], "O60": [3.24, 8.37, 10.4], "O61": [0.69, 3.5, 2.28], "O62": [7.19, 5.14, 10.3], "O63": [3.4, 7.29, 7.88], "O64": [0.7, 7.7, 10.39], "O65": [2.95, 3.34, 10.73], "O66": [8.33, 1.98, 6.3], "O67": [3.35, 9.64, 6.79], "O68": [8.52, 3.22, 8.68], "O69": [0.81, 8.07, 2.81], "O70": [9.85, 5.92, 7.98], "O71": [3.28, 3.71, 2.51], "O72": [7.43, 0.41, 7.87], "O73": [9.67, 6.57, 1.18], "O74": [8.33, 7.39, 6.39], "O75": [7.07, 5.76, 8.03], "O76": [0.75, 3.31, 8.11], "O77": [4.43, 4.73, 8.86], "O78": [4.77, 5.8, 0.14], "O79": [2.07, 4.93, 6.65], "O80": [6.86, 10.19, 10.44], "O81": [9.73, 9.74, 6.96], "O82": [2.08, 0.24, 9.22], "O83": [9.32, 6.28, 3.92], "O84": [8.41, 3.87, 1.92], "O85": [2.13, 5.55, 0.95], "O86": [8.74, 1.76, 0.73], "O87": [8.11, 8.49, 2.66], "O88": [1.13, 9.77, 0.95], "O89": [5.97, 3.09, 6.9], "O90": [7.7, 9.79, 5.05], "O91": [1.84, 5.76, 9.33], "O92": [1.09, 8.53, 7.98], "O93": [2.3, 2.68, 4.87], "O94": [6.9, 0.36, 2.12], "O95": [0.58, 2.12, 0.19], "O96": [2.08, 1.26, 2.37], "O97": [9.89, 4.59, 10.34], "O98": [0.5, 7.74, 5.73], "O99": [5.18, 9.02, 3.98], "O100": [2.96, 7.53, 5.2], "O101": [1.43, 1.04, 6.93], "O102": [5.89, 2.27, 9.2], "O103": [5.72, 7.63, 9.23], "O104": [1.58, 5.5, 3.81], "O105": [10.02, 0.15, 2.51], "O106": [4.37, 0.39, 0.47], "O107": [6.69, 6.85, 4.54], "O108": [6.06, 3.04, 1.57], "O109": [4.11, 6.49, 2.99], "Y110": [5.78, 5.76, 9.36]}}, "gap_in_hse06_ev": 5.44, "gap_in_r2scan_ev": 4.34, "levels": [{"charges": "+1/0", "above_valence_edge_in_hse06_ev": 0.87, "below_conduction_edge_in_hse06_ev": 4.57, "above_valence_edge_in_r2scan_ev": 0.09, "notes_on_hse06": ["Here a carrier lies mainly on the film's atoms beyond the defect's first neighbours at charge +1, in a trap that the film has anyway or that the defect made."]}, {"charges": "0/−1", "above_valence_edge_in_hse06_ev": 5.59, "below_conduction_edge_in_hse06_ev": -0.16, "above_valence_edge_in_r2scan_ev": 4.61, "notes_on_hse06": ["Here it lies above the conduction edge, so charge −1 is at best metastable.", "Here a carrier lies mainly on the film's atoms beyond the defect's first neighbours at charge −1, in a trap that the film has anyway or that the defect made."]}], "states_in_hse06": [{"charge": "+1", "unpaired_electrons": 1, "carriers": "some trapped elsewhere in the film", "lowest_of_the_charges_tried_at_fermi_levels": "below 0.87 eV", "formation_energy_in_r2scan_ev": 0.01, "correction_included_in_hse06_ev": 0.44, "bonds_of_the_added_Y": "O at 2.13, O at 2.15, O at 2.22, O at 2.28, O at 2.32, O at 2.39, O at 2.56 Å", "atoms_with_most_spin": [{"atom": "O65", "spin": 0.76, "from_the_added_atom_angstrom": 4.1, "bonds": "Al at 1.78, Al at 1.82 Å"}, {"atom": "O71", "spin": 0.2, "from_the_added_atom_angstrom": 5.4, "bonds": "Al at 1.77, Al at 1.79, Al at 1.99 Å"}], "other_minima": [{"uncorrected_energy_over_this_in_hse06_ev": 0.73, "unpaired_electrons": 1, "carriers": "on or beside the defect"}], "unpaired_electrons_tried_in_either_method": [1], "starts": {"HSE06": 3, "r²SCAN": 9}, "largest_force_ev_per_angstrom": 0.01, "relaxed_positions_of_atoms_that_moved_over_0.15_angstrom": {"Al14": [3.12, 5.0, 10.42], "Al16": [1.9, 2.63, 1.49], "Al21": [6.96, 4.58, 0.95], "Al39": [7.29, 7.66, 7.77], "Al42": [4.68, 2.93, 8.19], "O44": [5.4, 4.24, 3.99], "O54": [3.44, 2.23, 7.27], "O56": [4.86, 5.47, 6.4], "O61": [0.58, 3.47, 2.37], "O62": [7.17, 5.14, 10.1], "O63": [3.51, 7.19, 7.96], "O65": [3.09, 3.33, 11.16], "O74": [8.39, 7.56, 6.27], "O75": [7.34, 5.86, 7.72], "O77": [3.92, 4.23, 9.01], "O78": [4.63, 5.84, 0.04], "O89": [6.0, 3.2, 7.03], "O103": [5.77, 7.84, 9.16], "Y110": [5.44, 5.69, 8.72]}}, {"charge": "0", "unpaired_electrons": 0, "lowest_of_the_charges_tried_at_fermi_levels": "above 0.87 eV", "formation_energy_in_r2scan_ev": 0.1, "bonds_of_the_added_Y": "O at 2.07, O at 2.16, O at 2.21, O at 2.27, O at 2.31, O at 2.43, O at 2.56 Å", "unpaired_electrons_tried_in_either_method": [0], "starts": {"HSE06": 1, "r²SCAN": 8}, "largest_force_ev_per_angstrom": 0.042, "relaxed_positions_of_atoms_that_moved_over_0.15_angstrom": {"Al14": [3.13, 4.87, 10.4], "Al16": [1.97, 2.68, 1.41], "Al21": [6.94, 4.59, 0.95], "Al39": [7.31, 7.66, 7.77], "Al42": [4.68, 2.94, 8.18], "O44": [5.43, 4.24, 3.98], "O54": [3.43, 2.22, 7.29], "O56": [4.9, 5.49, 6.37], "O62": [7.19, 5.15, 10.1], "O63": [3.53, 7.2, 7.97], "O65": [2.93, 3.26, 10.94], "O71": [3.17, 3.73, 2.65], "O74": [8.4, 7.58, 6.27], "O75": [7.38, 5.86, 7.71], "O77": [3.97, 4.31, 8.88], "O78": [4.65, 5.8, 0.04], "O84": [8.33, 3.92, 1.78], "O103": [5.78, 7.86, 9.17], "Y110": [5.47, 5.72, 8.72]}}, {"charge": "−1", "unpaired_electrons": 1, "carriers": "some trapped elsewhere in the film", "formation_energy_in_r2scan_ev": 4.71, "correction_included_in_hse06_ev": 0.05, "bonds_of_the_added_Y": "O at 2.08, O at 2.15, O at 2.24, O at 2.29, O at 2.40, O at 2.42, O at 2.57, O at 2.70 Å", "atoms_with_most_spin": [{"atom": "Al33", "spin": 0.42, "from_the_added_atom_angstrom": 3.4, "bonds": "O at 1.78, O at 1.83, O at 1.84, O at 1.85 Å"}], "unpaired_electrons_tried_in_either_method": [1], "starts": {"HSE06": 2, "r²SCAN": 10}, "largest_force_ev_per_angstrom": 0.019, "relaxed_positions_of_atoms_that_moved_over_0.15_angstrom": {"Al3": [8.03, 6.12, 5.34], "Al5": [5.68, 6.1, 3.28], "Al6": [1.9, 2.7, 6.71], "Al14": [3.17, 4.84, 10.43], "Al16": [1.96, 2.69, 1.46], "Al21": [6.84, 4.61, 0.92], "Al33": [5.77, 4.07, 5.57], "Al39": [7.33, 7.66, 7.77], "Al42": [4.74, 2.91, 8.28], "O44": [5.38, 4.47, 3.8], "O45": [2.11, 9.92, 4.57], "O47": [7.55, 4.44, 5.24], "O48": [6.87, 6.05, 1.98], "O49": [10.16, 3.62, 5.03], "O54": [3.53, 2.17, 7.34], "O56": [4.9, 5.44, 6.3], "O59": [8.66, 8.31, 8.7], "O62": [7.19, 5.1, 10.07], "O63": [3.54, 7.14, 7.95], "O65": [2.9, 3.24, 10.96], "O67": [3.39, 9.5, 6.85], "O70": [9.99, 5.94, 7.91], "O71": [3.13, 3.7, 2.69], "O74": [8.41, 7.56, 6.26], "O75": [7.45, 5.87, 7.72], "O77": [3.96, 4.28, 8.91], "O84": [8.26, 3.92, 1.74], "O89": [6.09, 3.38, 7.23], "O93": [2.14, 2.61, 4.92], "O96": [1.96, 1.26, 2.48], "O102": [5.95, 2.15, 9.28], "O103": [5.8, 7.78, 9.15], "O109": [4.03, 6.61, 2.93], "Y110": [5.51, 5.63, 8.61]}}]}